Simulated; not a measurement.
{"formula": "Zr3Ni2CuAl3", "space_group": "P-62m", "property": "optical response and colour of a metal", "method": {"name": "r²SCAN", "program": "dft", "known_error": "In our tests on 21 metals, its reflectance near 633 nm missed the measured one by 4 percentage points in the median, but by 19 to 28 in copper, TiN and AuAl₂, and in an earlier test by 38 in VN."}, "notes": ["The spectrum is that of independent particles, without local fields or spin–orbit coupling. The free electrons' damping isn't calculated, but taken as 0.1 eV. The transitions between bands are smeared by 0.1 eV, and their lifetimes, which would smooth peaks and dips, are left out.", "A reflectance is a flat surface's at normal incidence, and the colour is that of its mirror reflection in daylight. They and ε are means over polarisations. The film is free-standing and has that mean ε, and the sunlight is AM1.5G. The sphere is far smaller than the wavelength, and a value for a range is a mean over photon energy.", "The lowest plasmon is taken as the first energy at which ε₁ rises through zero with an ε₂ under 2, or under 5 if that zero is sharp. The strongest peak of energy loss can lie far higher. Over 8 eV ε₁ often grazes zero, so the plasmon can be many eV wide, and another zero could have counted. Its energy hasn't been tested against measurement."], "values": {"unscreened_plasma_energy_of_free_electrons_eV": 2.74, "least_unscreened_plasma_energy_over_polarisations_eV": 1.45, "polarisation_of_plasmon_and_onset": "along c", "lowest_plasmon_eV": 16.07, "interband_onset_eV": null, "reflectance_percent": {"450 nm": 56, "550 nm": 58, "633 nm": 59, "650 nm": 59}, "permittivity_at_633_nm": {"ε1": 2.2, "ε2": 30}, "interband_ε2": {"0.5 eV": 31, "0.75 eV": 44, "1 eV": 34, "1.25 eV": 38, "1.5 eV": 31, "2 eV": 29, "3 eV": 14, "5 eV": 10}, "colour_CIELAB": {"L*": 81, "a*": -1, "b*": 2, "C*": 2}, "sunlight_absorbed_by_an_opaque_piece_percent": 41, "daylight_through_a_10_nm_film_percent": 16, "width_of_hyperbolic_range_eV": 0.16, "absorption_of_a_small_sphere_in_water_um2_per_um3": {"400 to 700 nm": 13, "700 to 1350 nm": 3.8}, "mean_interband_ε2_from_800_to_2500_nm": 37}, "structure": {"cell": {"a": 6.831, "c": 3.582}, "sites": [["Zr", "3f", 0.4117, 0, 0], ["Ni", "2d", "1/3", "2/3", 0.5], ["Cu", "1a", 0, 0, 0], ["Al", "3g", 0.7501, 0, 0.5]], "relaxed_in": "r²SCAN", "starting_structure": "a calculated one from the Open Quantum Materials Database"}, "ground_state": {"method": "r²SCAN", "program": "dft", "energy_above_hull_meV_per_atom": 36, "magnetic_order": "none"}, "notes_on_the_results": {"notes": ["The free electrons' plasma energy is 2.74 eV (1.5 across c and 4.3 along c). The plasmon is given for light polarised along c, where the crystal conducts best. That polarisation's ε₁ first rises through zero at 1.04 eV, but with an ε₂ of 23 that is too damped to count as a plasmon. The lowest zero that is sharp, or has little loss, is the plasmon at 16.07 eV.", "Up to 8 eV, the mean ε₂ of the transitions between bands has local peaks of 45 at 0.7 eV and 10 at 5.1 eV. For light polarised along c, the ε₂ of the transitions between bands is already over 1 at 0.3 eV, the lowest energy that is looked at, so no onset is given. A clear window, in which it stays under 1 just above the plasmon, is looked for only where the plasmon lies under 5 eV.", "At 633 nm, depending on the polarisation, it reflects 60% across c and 57% along c, a contrast of 3 points.", "Between 0.5 and 5 eV, a small sphere of it in water absorbs with its most prominent peak at 4.12 eV, where its cross-section for each volume is 49 μm² per μm³ and ε is −1.8 + 8.6i for the polarisation that absorbs most. The sphere's plasmon needs ε₁ near −3.5 and a small ε₂.", "From 0.3 eV, the lowest energy that is looked at, to 0.46 eV the crystal is hyperbolic: ε₁ is negative for one polarisation and positive for another, and in both larger in size than ε₂. The loss matters least at 0.34 eV, where ε is 41 + 28i across c and −121 + 82i along c. Its upper end is set by the negative ε₁, and just beyond it ε is −48 + 48i along c."]}, "run_times": {"this_property": ["r²SCAN single point with independent-particle optics (9 atoms, 588 k-points, 120 bands, k·p interpolation between the k-points): 1.7 min on 4 vCPUs (AMD EPYC)."]}}